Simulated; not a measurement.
{"property": "adsorption energy", "adsorbate": "AlMeCl2", "adsorbate_name": "dichloro(methyl)aluminium", "adsorbate_formula": "CH3AlCl2", "surface": "bare CoSi₂(111), ending in a Si–Co–Si trilayer", "series": ["Adsorption of the methylaluminium chlorides on bare CoSi₂(111), ending in a Si–Co–Si trilayer, changing the number of Cl", "Adsorption of compounds of Al on bare CoSi₂(111), ending in a Si–Co–Si trilayer, changing the ligands", "Adsorption of AlMeCl2 on bare silicides and aluminides, changing the compound"], "definition": "The energy of the slab with one adsorbate, less those of the relaxed clean slab and the free adsorbate, so that a negative one means binding. It has no zero-point, thermal or spin–orbit term.", "method": "Plane-wave PAW DFT, with a dipole correction and Gaussian smearing of 0.2 eV, extrapolated to none. r²SCAN+rVV10 relaxed the slabs at a cutoff of 570 eV with a shifted 3×3 mesh. rev-vdW-DF2 and vdW-DF2 each relaxed the lowest structure and its references again, with no search of its own (so a looser form may be lower in it) and with the slab scaled to its own lattice, at 510 eV (570 for vdW-DF2). The free adsorbate is in a box, at Γ with 0.01 eV of smearing. The DFT code's cutoffs are the middle of a smooth edge, and its single points have its search for lower electronic states. The slab's runs have no spin.", "slab": "The slab was cut from the bulk crystal, with 3 Si–Co–Si trilayers. The lowest is held at the bulk's places. Its cell has 54 Si and 27 Co, and one adsorbate on one side, which is 0.91 per nm².", "search": "The learned potential PET-MAD with D3 and another learned potential proposed poses from 240 starts and 48 further moves. DFT took a few steps in 13 trials, and went on to relax 7. The search was for the whole molecule, and didn't look for its reactions, whose products may lie much lower. Starts were put in contact, so a barrier may lie between the gas and a structure here.", "known_errors": "This sort of face wasn't checked against measurements. On others r²SCAN+rVV10 mostly bound small adsorbates too strongly, with mean errors of 23% for atoms, radicals and CO on bare metals, 31% for other molecules there and 41% on bare conducting compounds. Against the RPA on its own structures, on Cu, Ru, Mo and TiN, r²SCAN+rVV10 bound molecules more strongly by 0.42 eV on average (44%, in 38 cases), and atoms and radicals by 0.45 eV (12%, in 17). rev-vdW-DF2 did so by 21% and 13%. In 70 random cases, two searches that were at least as thorough as this one differed by over 0.05 eV in five (by up to 1.2 eV, or about 50%), and in a sixth only one of them found a minimum with the molecule whole. So a lower structure is missed in a few per cent or more. In 25 cases, 1.3 to 2 times the area moved the energy by 0.02 eV on average (1%), and 0.19 at most. On ten metallic faces two more held layers moved CO's and O's energies by 0.06 eV on average (2%), and by 0.13 at most.", "notes": ["The energies count from a single molecule, but its vapour can be largely dimers or larger clusters, from which it would bind less strongly."], "adsorption_energy_eV": {"r²SCAN+rVV10": -1.74, "rev-vdW-DF2": -1.45, "vdW-DF2": -0.49}, "agreement": "The 3 functionals agree on the sign. They span 1.25 eV, or 72% of r²SCAN+rVV10's value.", "lower_product_from_another_start": {"about": "So in r²SCAN+rVV10 the whole adsorbate is at best metastable. The barrier to this wasn't calculated and may be high, and other products may lie lower.", "binding": "It is split into AlCl2 (bonded to the surface's Co) and CH3 (bonded to the surface's Si). Within the adsorbate 1 Al–C bond opened.", "energy_from_the_same_zero_eV": {"r²SCAN+rVV10": -2.15, "rev-vdW-DF2": -1.89, "vdW-DF2": -1.19}}, "log10_of_the_desorption_rate_per_s": {"about": "Only an estimate, which takes the binding energy for the barrier. Its prefactor of 1e16 per second is assumed, and could be off by two or three powers of ten. Each 0.1 eV of error in the energy is about another, and r²SCAN+rVV10 mostly binds too strongly, so the true rate is probably higher, and may lie outside the range. A reaction may come first.", "150 °C": {"r²SCAN+rVV10": -5, "range_over_the_functionals": [-5, 10]}, "300 °C": {"r²SCAN+rVV10": 1, "range_over_the_functionals": [1, 12]}}, "in_r²SCAN+rVV10": {"geometry": {"about": "A bond here is a distance within 0.4 Å of the sum of two covalent radii, or 0.3 Å with H.", "binding": "Its Al is bonded to 1 Co of the surface; 2 of its Cl are each bonded to 1 Si of the surface.", "bonds_to_the_surface": {"adsorbate Al (which had bonds to 1 C and 2 Cl) to surface Co": {"ang": [2.4], "bond_index_ICOBI": [0.35]}, "adsorbate Cl (which had bonds to 1 Al) to surface Si": {"ang": [2.31, 2.31], "bond_index_ICOBI": [0.49, 0.49]}}, "height_of_its_lowest_Al_over_the_outermost_Si_ang": 1.86, "its_most_changed_bonds_free_and_adsorbed_ang": {"Al–Cl": [[2.087, 2.333], [2.087, 2.331]], "Al–C": [[1.923, 1.944]], "C–H": [[1.09, 1.093], [1.093, 1.094], [1.092, 1.093]]}, "angles_free_and_adsorbed_deg": {"at its bonded Al": [[116.7, 121.2, 122.1], [102.1, 104.1, 104.2]]}, "largest_move_in_the_slab_but_for_H_ang": {"Co": 0.12}, "shortest_distance_to_its_periodic_images_ang": 7.16}, "parts_of_the_energy_eV": {"straining_the_slab": 0.11, "straining_the_adsorbate": 1.8, "joining_the_two_in_those_shapes": -3.65}, "rVV10's_term_within_the_whole_eV": -0.44, "bader_charges_e": {"net_on_the_adsorbate's_atoms": -0.05, "at_its_closest_bonds_before_and_after": {"adsorbate Al (which had bonds to 1 C and 2 Cl)": [2.39, 2.28], "surface Co": [-1.02, -1.54], "adsorbate Cl (which had bonds to 1 Al)": [-0.83, -0.8], "surface Si": [0.41, 0.76]}}, "dipole_of_the_free_adsorbate_debye": 2.0, "work_function_clean_and_covered_eV": [5.33, 5.01], "d_band_centre_of_the_clean_site_from_the_fermi_level_eV": {"Co": -1.28}, "other_relaxed_structures": [{"binding": "Its Al is bonded to 1 Co and 2 Si of the surface; 2 of its Cl are each bonded to 1 Co and 1 Si of the surface.", "closest_bonds": ["adsorbate Al (which had bonds to 1 C and 2 Cl) to surface Co, 2.35 Å", "adsorbate Cl (which had bonds to 1 Al) to surface Co, 2.50 Å"], "energy_from_the_same_zero_eV": -1.43}], "structure": {"about": "In Å, from the slab's nearest atom, with z along the outward normal.", "cell_ang": [[11.259, 0.0, 0.0], [-5.629, 9.75, 0.0], [0.0, 0.0, 29.0]], "adsorbate": ["Al -0.02 -2.20 1.86", "C -1.11 -2.82 3.34", "H -0.65 -2.54 4.29", "H -1.22 -3.90 3.33", "H -2.11 -2.38 3.31", "Cl 2.10 -3.07 2.29", "Cl 0.29 0.08 2.29"], "nearest_atoms_of_the_slab": ["Si 0.00 0.00 0.00", "Si 1.89 -3.28 0.01", "Co -0.01 -2.19 -0.54", "Si -1.90 -3.28 0.02", "Co 1.88 1.07 -0.74", "Co 3.76 -2.19 -0.74", "Co -1.87 1.05 -0.67", "Co 1.87 -5.43 -0.67", "Si 1.86 -1.12 -1.37", "Si -1.88 -1.12 -1.42"]}}, "as_the_other_functionals_relaxed_it": {"rev-vdW-DF2": {"lattice_longer_by_percent": 0.8, "bond_from_its_Al_to_Co_ang": 2.42}, "vdW-DF2": {"lattice_longer_by_percent": 3.1, "binding": "Its Al is bonded to 1 Co of the surface; 1 of its Cl is bonded to 1 Si of the surface.", "bond_from_its_Al_to_Co_ang": 2.58}}, "orbital_levels_from_the_vacuum_eV": {"about": "An empty level within 1.2 eV of the vacuum is left out.", "r²SCAN+rVV10": {"free_adsorbate": {"highest_filled": -7.84, "lowest_empty": -1.33}}}, "runs_below": "They are those on the slab with its adsorbate, and any that ran out of memory. The references' had like inputs, and are left out with their warnings. The first steps were stopped after six on purpose, which the DFT code can call a failure.", "run_times": ["relaxations with a learned potential, and not DFT (88 atoms): 41 s on one shared H100.", "search for poses with the learned potential PET-MAD-S 1.6.0 and D3 (88 atoms): 1,113 s on 16 vCPUs (AMD EPYC).", "r²SCAN+rVV10 first steps from several poses in the DFT code, 4 runs (88 atoms): 891 to 3,867 s each on 8 vCPUs (AMD EPYC, Intel Xeon).", "r²SCAN+rVV10 relaxation, 6 runs (88 atoms): 129 to 1,289 s each on 8 vCPUs (AMD EPYC, Intel Xeon).", "r²SCAN+rVV10 single point, 3 runs (88 atoms): 481 to 1,824 s each on 8 vCPUs (Intel Xeon).", "rev-vdW-DF2 relaxation, 2 runs (88 atoms): 232 to 239 s each on 8 vCPUs (AMD EPYC, Intel Xeon).", "rev-vdW-DF2 single point, 2 runs (88 atoms): 87 to 216 s each on 8 vCPUs (AMD EPYC, Intel Xeon).", "vdW-DF2 relaxation, 2 runs (88 atoms): 501 to 1,922 s each on 8 vCPUs (Intel Xeon).", "vdW-DF2 single point, 2 runs (88 atoms): 108 to 126 s each on 8 vCPUs (AMD EPYC, Intel Xeon)."]}